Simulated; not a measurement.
{"formula": "K2LaBiO4", "space_group": "P2/m", "property": "refractive index and optical absorption", "method": {"name": "r²SCAN with spin–orbit coupling, by independent particles, with the shift that would give HSE06's gap without the coupling, and without excitons, local fields or phonons", "program": "dft", "known_error": "In our tests it missed 15 measured gaps of compounds of Tl, Pb or Bi by 0.4 eV on average, mostly too low, and eight refractive indices were 4% too high."}, "notes": ["Each transition is smeared by 0.1 eV, which limits how well an onset is placed.", "r²SCAN misplaces the f levels of La, so the transitions from or to them are unreliable.", "The remaining notes are on the crystal's structure and ground state.", "With spin–orbit coupling a gap in r²SCAN is usually too narrow, so it needn't be nearer the real one than the gap without."], "caution": "Some of these results are doubtful; see the notes after them.", "structure": {"cell": {"a": 6.297, "b": 3.659, "c": 6.573, "beta": 108.6}, "sites": [["K", "1a", 0, 0, 0], ["K", "1e", 0.5, 0.5, 0], ["La", "1f", 0, 0.5, 0.5], ["Bi", "1g", 0.5, 0, 0.5], ["O", "2m", 0.2335, 0, 0.6963], ["O", "2n", 0.2665, 0.5, 0.2989]], "relaxed_in": "r²SCAN", "starting_structure": "a calculated one from the Alexandria database"}, "values": {"refractive_index_at_long_wavelengths": 2.1, "electronic_permittivity": 4.42, "refractive_index_at_589_nm": 2.2, "refractive_index_at_589_nm_by_polarisation": {"perpendicular to the ab plane": 2.08, "along b": 2.26, "along a": 2.27}, "birefringence_at_long_wavelengths": 0.163, "birefringence_at_589_nm": 0.188, "abbe_number": null, "onset_of_direct_absorption_at_1_per_μm_eV": 2.99, "onset_above_band_gap_eV": 0.49, "onset_of_direct_absorption_at_10_per_μm_eV": 3.84, "direct_absorption_at_589_nm_per_μm": 0, "efficiency_of_an_ideal_solar_cell_0.5_μm_thick_by_direct_absorption_percent": 3.8}, "ground_state": {"method": "r²SCAN", "program": "dft", "energy_above_hull_meV_per_atom": 57, "magnetic_order": "none"}, "notes_on_the_results": {"notes": ["Every transition is moved up by 0.62 eV, which without the coupling would make the least direct gap 3.32 eV, as in HSE06. The coupling narrows r²SCAN's least direct gap by 0.39 eV, to 2.31 eV, which the shift makes 2.94 eV. It narrows r²SCAN's band gap by 0.39 eV, and the same change turns the 2.89 eV in HSE06 into 2.50 eV.", "Some polarisation reaches 1 per μm at 2.94 eV, and at 3.29 eV all of them do, a spread of 0.35 eV. The first polarisation lies nearly perpendicular to the bc plane and the last along b, 90° apart.", "Up to 10 eV, the mean ε₂, smoothed by 0.1 eV, has peaks of 3.2 at 4.1 eV, 5.5 at 5.6 eV and 6.7 at 6.8 eV.", "The mean index rises by 0.0898 from 656 to 486 nm, for an Abbe number of 13.4, which doesn't count, since with phonons the crystal would absorb some of that light across its indirect gap.", "Sunlight (AM1.5G) offers 6.2 mA/cm² above the band gap of 2.50 eV, of which a film 500 nm thick on a mirror, with no reflection at its front, absorbs 1.9 by direct transitions. With only the radiative loss of a perfect absorber with that gap, a film's efficiency would be 3.8%. With so indirect a gap a real film also absorbs with a phonon's help, as silicon does, and could be far more efficient.", "Without the coupling, by the same functional and shift, absorption would reach 1 per μm at 3.40 eV, which is 0.51 eV above its band gap of 2.89 eV; the spread between polarisations would be 0.91 eV; the index at 589 nm would be 2.14; the Abbe number would be 18.8; a film's efficiency would be 1.4%.", "The remaining notes are on the crystal's structure and ground state.", "Without spin–orbit coupling, a wide gap in r²SCAN of an oxide of Bi is typically within about 10% of the measured edge of absorption."]}, "run_times": {"this_property": ["r²SCAN single point (8 atoms, 60 k-points): 8 s on 4 vCPUs (Intel Xeon).", "HSE06 single point with band energies (8 atoms, 72 k-points, bands at 3 k-points): 16 s on 16 vCPUs (Intel Xeon).", "r²SCAN+SOC single point with band energies (8 atoms, 60 k-points, with a search for the band edges over many further k-points): 17 s on 16 vCPUs (Intel Xeon).", "r²SCAN+SOC single point with independent-particle optics (8 atoms, 150 k-points, 4,050-point k-mesh for the optics, 152 bands): 9.2 min on 16 vCPUs (Intel Xeon).", "r²SCAN single point with independent-particle optics (8 atoms, 150 k-points, 4,050-point k-mesh for the optics, 76 bands): 64 s on 16 vCPUs (Intel Xeon).", "r²SCAN single point with independent-particle optics (8 atoms, 120 k-points, 60-point k-mesh for the optics, 76 bands, k·p interpolation between the k-points): 50 s on 4 vCPUs (Intel Xeon).", "Together these used 3.0 vCPU-hours."]}}